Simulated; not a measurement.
{"title": "HBr breaking its H–Br bond, on bare TiC(100)", "sort": "an etchant's dissociation", "process": "chemical etching, by neutral molecules or atoms in a vacuum, with no ions, light or solvent", "equation": "the surface + HBr(g) → Br (on 1 Ti) + H (on 1 C)", "notation": "A star marks an atom that is bound to the rest of the solid, a dot a dangling bond, and (g) one molecule or atom in the gas.", "surface": "bare TiC(100).", "molecules": ["HBr, hydrogen bromide"], "series": [{"series": "A molecule breaks one of its bonds on a bare surface (the surface: bare TiC(100))", "what_changes": "the etchant", "here": "HBr"}, {"series": "A molecule breaks one of its bonds on a bare surface (the etchant: HBr)", "what_changes": "the surface and its site", "here": "bare TiC(100)"}], "method": {"slab": "The slab was cut from the bulk crystal, with 4 atomic layers. The lowest 2 are held at the bulk's places. For this record DFT relaxed all but the 52 held atoms of the slab's 104 (Ti₅₂C₅₂), in a periodic cell of 11.02 by 11.02 Å at 90° (1.21 nm²) that is 22.5 Å high.", "dft": "Plane-wave PAW DFT, with a cutoff of 510 eV (around which the plane waves fade out), a 3×3 mesh of k-points centred on Γ, Gaussian smearing of 0.2 eV and a dipole correction. Each gas is one molecule in a box, at the same cutoff. Structures were converged on r²SCAN+rVV10's own forces, to 0.03 eV/Å unless a doubt says otherwise, by our optimiser, in which a learned potential only chooses the next point. Each energy is then a single point with a search for lower electronic states, magnetic ones included. The values in rev-vdW-DF2 and RPBE are such single points on r²SCAN+rVV10's structures, and not those methods' own minima or saddles. RPBE has no dispersion term, so can put a state that dispersion binds, as it does a large adsorbed molecule, far too high.", "search": "Paths were searched with the potential PET-MAD (PET-MAD-S 1.6, learned from r²SCAN without spin), with D3(BJ) added. From 2 choices of reacting atoms it relaxed 80 poses with the bonds half made, tried to climb from 1 of them to saddles, and drove the bonds from 10 other starts, and found 10 paths, repeats included. The choices were of these sorts: with Br drawn to Ti and H to C; with Br drawn to Ti and H to Ti. One of the lowest paths was then tried in DFT. A lower path, or another reaction altogether, may exist. Any barrier between the gas and the path's start wasn't searched for in DFT. Beside those counts, a second search from 21 new starts, with another learned potential, offered DFT no further path. The lowest product was sought from poses of the whole gas, and then by 399 relaxations in another learned potential, with the fragments set down at random sites or as in like cases' products. DFT relaxed 3 of the forms that those searches gave. The times that are listed leave out those searches' runs on the potentials.", "zero_point_terms": "They are harmonic, from the vibrations of 12 atoms at and around the reacting bonds, with all the others held."}, "known_errors": ["This sort of step hasn't been checked against measurements. Where 17 saddles from the same search were set against experiments, mostly for small molecules on silicon and metals, r²SCAN+rVV10's energy from the gas was off by 0.38 eV on average (70% of their mean size), and too low in 16. In a related check of 14 measured bonds of H, O, Cl and I atoms to metals, r²SCAN+rVV10 overbound by a mean 12% (28% in the four with a halogen), where RPBE erred by 5%.", "In a random 44 steps with a whole barrier, a harder search from another seed moved that by a mean 0.04 eV (3%), and lowered no highest saddle by over 0.05 eV, but in two it found only a barrier 0.3 or 0.5 eV (5 or 48%) higher. Of eight with a partial or stray path, it lowered one by 1.05 eV (75% of those barriers' mean). Of 11 with no barrier, it gave a saddle in one. ", "Energies are electronic ones, extrapolated to no smearing, with no zero-point, thermal or entropy terms and no spin–orbit coupling. They hold for this slab and coverage, and the slab's size wasn't varied for this case."], "reacting_bonds": {"mechanism_searched": "One H–Br bond parts. The halves were drawn towards open atoms of the surface, but are free to end anywhere, or to part further.", "site_and_mechanism": "with Br drawn to Ti and H to C", "bonds_to_break": ["Br105–H106"], "pairs_that_the_search_drew_together": ["Ti79–Br105", "C92–H106"]}, "outcome": "No barrier was found along this path. DFT followed it downhill to the reacted state. It starts 0.24 eV below the reactants apart, with the gas's nearest atom 2.7 Å from one of the surface's.", "values": [{"quantity": "barrier from the path's start to its end", "definition": "No saddle was found, in r²SCAN+rVV10. The other methods didn't test that.", "eV": {"r²SCAN+rVV10": 0.0}}, {"quantity": "reaction energy", "definition": "The energy of the path's end less that of the reactants apart. It's negative where the step releases energy. The product is the minimum in which this path ends, and may not be the lowest.", "eV": {"r²SCAN+rVV10": -1.41, "rev-vdW-DF2": -1.22, "RPBE": -0.74}, "agreement": "The slab's 2 methods with dispersion agree on the sign, and span 0.19 eV, or 13% of r²SCAN+rVV10's value. RPBE, without dispersion, has the same sign as r²SCAN+rVV10.", "zero_point_term_to_add_eV": {"r²SCAN+rVV10": 0.06}}], "notes": ["A separate search over sites and conformers found no product of this equation alone that lies more than 0.05 eV below this path's."], "states": {"about": "All of these are r²SCAN+rVV10's, unless a key names another method. An atom's number is its place in the cell, and a bonded neighbour is any atom within about 1.3 times the sum of the covalent radii, which at a saddle can be a mere contact. Energies count from the surface before the step, with any arriving gas far away. Stiff vibrations are the harmonic ones above 1300 cm⁻¹, of the atoms around the reacting bonds alone. Where a molecule has no bound empty level, its LUMO is a state of its box. A d band's centre is taken from 10 eV below the Fermi level to 5 eV above. The dipole is the whole cell's, and is positive where its positive end is on top.", "in_order": [{"state": "the surface before the step", "is": "a minimum", "bonded_neighbours_Å": {"Ti79": "C66 2.08, C92 2.16, C102 2.16, C104 2.16, C101 2.16", "C92": "Ti79 2.16, Ti84 2.16, Ti83 2.16, Ti80 2.16, Ti58 2.20"}, "bader_charges_e": {"Ti79": 1.78, "C92": -1.74}, "work_function_eV": 4.5, "d_band_centres_from_the_fermi_level_eV": {"Ti79": 1.31}, "dipole_e_Å": -0.26}, {"state": "the arriving gas", "is": "a molecule of HBr", "lengths_Å": {"Br105–H106": 1.42}, "stiff_vibrations_per_cm": [2637], "bonded_neighbours_Å": {"Br105": "H106 1.42", "H106": "Br105 1.42"}, "bader_charges_e": {"Br105": -0.13, "H106": 0.13}, "homo_lumo_gap_eV": {"r²SCAN+rVV10": 6.8}}, {"state": "the path's start", "is": "no minimum, but the point from which DFT's free relaxation began, as the potential's search placed it", "energy_eV": -0.24, "lengths_Å": {"Br105–H106": 1.43, "Ti79–Br105": 4.34, "C92–H106": 2.72}}, {"state": "the path's end", "is": "a minimum", "energy_eV": -1.41, "lengths_Å": {"Br105–H106": 2.63, "Ti79–Br105": 2.54, "C92–H106": 1.12}, "stiff_vibrations_per_cm": [2849], "bonded_neighbours_Å": {"Ti79": "C101 2.13, C102 2.20, C104 2.20, C92 2.24, C66 2.28, Br105 2.54", "C92": "H106 1.12, Ti84 2.19, Ti58 2.19, Ti80 2.21, Ti83 2.21, Ti79 2.24", "Br105": "Ti79 2.54", "H106": "C92 1.12"}, "bader_charges_e": {"Ti79": 1.84, "C92": -1.52, "Br105": -0.65, "H106": 0.06, "sum over the atoms from the gas": -0.59}, "work_function_eV": 5.19, "dipole_e_Å": -0.72}]}, "structures": {"about": "Positions in Å of the reacting groups and the atoms that hold them, with the vacuum along +z. The minima and saddles are r²SCAN+rVV10's. The slab is periodic in its plane, so two bonded atoms may be printed a cell apart.", "the path's start": "Ti58 11.44 8.90 10.30; C66 9.32 8.47 10.33; Ti79 9.32 8.47 12.41; Ti80 11.01 11.02 12.41; Ti83 11.86 6.78 12.41; Ti84 13.56 9.32 12.41; C92 11.44 8.90 12.52; C101 7.20 8.05 12.50; C102 8.90 10.59 12.50; C104 9.74 6.36 12.50; Br105 10.61 8.55 16.55; H106 11.06 8.79 15.21", "the path's end": "Ti58 11.42 8.89 10.33; C66 9.32 8.47 10.33; Ti79 9.27 8.46 12.61; Ti80 11.01 11.06 12.40; Ti83 11.87 6.73 12.40; Ti84 13.60 9.33 12.38; C92 11.46 8.90 12.52; C101 7.18 8.04 12.48; C102 8.88 10.62 12.48; C104 9.74 6.32 12.48; Br105 9.38 8.45 15.14; H106 11.48 8.92 13.63"}, "run_times": ["search for the step's paths with the learned potential PET-MAD and D3(BJ) (106 atoms): 452 s on 16 vCPUs (AMD EPYC).", "starts for a second search with the learned potential PET-MAD and D3(BJ) (106 atoms): 224 s on 8 vCPUs (AMD EPYC).", "searches for saddles and their ends with a learned potential, and not DFT (106 atoms): 6 s on one shared H100.", "r²SCAN+rVV10 relaxation, with the learned potential PET-MAD choosing the steps, 4 runs (104 to 106 atoms): 160 to 296 s each on 16 vCPUs (AMD EPYC 9755, Intel Xeon 6975P-C).", "r²SCAN+rVV10 single point, with a search for lower electronic states, 6 runs (104 to 106 atoms): 770 to 1,444 s each on 16 vCPUs (AMD EPYC 9755, Intel Xeon, Intel Xeon 6975P-C).", "r²SCAN+rVV10 relaxation of a molecule in the DFT code, with the learned potential PET-MAD choosing the steps (2 atoms): 11 s on 8 vCPUs (AMD EPYC).", "r²SCAN+rVV10 single point of a molecule in the DFT code, with a search for lower electronic states (2 atoms): 13 s on 8 vCPUs (AMD EPYC).", "r²SCAN+rVV10 search for saddles and their ends in the DFT code, with the learned potential PET-MAD choosing the steps (106 atoms): 1,506 s on 16 vCPUs (Intel Xeon).", "rev-vdW-DF2 single point of a molecule in the DFT code, with a search for lower electronic states (2 atoms): 11 s on 8 vCPUs (AMD EPYC).", "RPBE single point of a molecule in the DFT code, with a search for lower electronic states (2 atoms): 6 s on 8 vCPUs (AMD EPYC).", "rev-vdW-DF2 single point, with a search for lower electronic states, 2 runs (104 to 106 atoms): 451 to 703 s each on 16 vCPUs (AMD EPYC 9755, Intel Xeon).", "RPBE single point, with a search for lower electronic states, 2 runs (104 to 106 atoms): 240 to 363 s each on 16 vCPUs (AMD EPYC, Intel Xeon).", "r²SCAN+rVV10 force constants by finite differences in the DFT code, 2 runs (104 to 106 atoms): 2,037 to 2,306 s each on 16 vCPUs (AMD EPYC, Intel Xeon).", "r²SCAN+rVV10 force constants by finite differences in the DFT code (2 atoms): 19 s on 8 vCPUs (AMD EPYC)."]}